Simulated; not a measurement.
{"formula": "C6H8KN5O2", "space_group": "C2/c", "property": "surface energy and band edges", "of": {"face": "(2 0 -1)", "terminations": ["H (out of KH2), with O at 0.26 Å, H (out of C2H3) at 0.38 Å, 2 H (out of C2H3) at 2.30 Å, KH (out of KH2) at 2.72 Å, O at 2.99 Å, C2H (out of C2H3) at 3.10 Å and N at 3.27 Å beneath it as cut", "2 H (out of C2H3), with H (out of KH2) at 0.43 Å, O at 0.69 Å, C2H (out of C2H3) at 0.80 Å, N at 0.97 Å, N at 1.30 Å, C2N at 1.78 Å, N at 2.25 Å, N at 2.58 Å, C2H2 (out of C2H3) at 2.74 Å, KH (out of KH2) at 3.15 Å and O at 3.42 Å beneath it as cut"]}, "method": {"name": "r²SCAN+rVV10 on a slab", "program": "dft"}, "notes": ["The cut isn't flat, but goes round some atoms.", "The cut breaks 2.3 K–O (2.69 Å) and 1.2 K–N (2.87 Å) bonds per nm², besides 4.7 H···N (1.81 to 1.83 Å) hydrogen bonds, for the two new faces together.", "The slab's two sides differ, so its energy and stress are their means, and any pair of numbers is in the order of the terminations.", "The slab is bare and stoichiometric. A learned potential (PET-OMat) chose its cut.", "The remaining notes are on the crystal's structure and ground state.", "The gap in r²SCAN+rVV10 is typically 20 to 30% too narrow, by our tests."], "caution": "Some of these results are doubtful; see the notes after them.", "structure": {"cell": {"a": 12.009, "b": 12.257, "c": 7.041, "beta": 116.21}, "sites": [["K", "4a", 0, 0, 0], ["C", "4e", 0, 0.413, 0.25], ["C", "4e", 0, 0.5316, 0.25], ["C", "8f", 0.101, 0.2415, 0.2762], ["C", "8f", 0.1059, 0.3544, 0.2785], ["O", "8f", 0.1576, 0.0925, 0.8668], ["N", "4e", 0, 0.1845, 0.25], ["N", "8f", 0.0605, 0.3041, 0.7835], ["N", "8f", 0.1015, 0.4062, 0.8061], ["H", "8f", 0.1361, 0.1705, 0.8458], ["H", "8f", 0.1819, 0.1943, 0.2952], ["H", "8f", 0.1898, 0.3958, 0.2974], ["H", "8f", 0.2411, 0.0889, 0.9857]], "relaxed_in": "r²SCAN+rVV10", "starting_structure": "a measured one from the Crystallography Open Database", "slab": {"atoms": 132, "thickness_A": 16.4, "surface_cell": {"a": 9.27, "b": 9.27, "gamma": 97.2}}}, "values": {"mean_surface_energy_J_per_m2": null, "ionisation_energy_eV": null, "electron_affinity_eV": null}, "ground_state": {"method": "r²SCAN+rVV10", "program": "dft", "energy_above_hull_meV_per_atom": 199, "magnetic_order": "none"}, "notes_on_the_results": {"notes": ["As cut, the slab has an electric field inside, from a polar cut or from charge that passes between its sides, and it wasn't relaxed. Another termination of this face needn't have one. Such a field tilts a slab's levels, and makes its energy depend on its thickness. So its figures are unreliable, and none is given as a value.", "The remaining notes are on the crystal's structure and ground state.", "Its volume ends 6% smaller than in the measured structure from which it began. The calculation leaves out thermal and zero-point expansion."], "on_the_method": {"known_error": "None applies, since it gives no value."}}, "run_times": {"this_property": ["The learned potential PET-OMat, first guess at the structure, which DFT may not use (44 atoms): 15 s on 4 vCPUs (AMD EPYC).", "The learned potential PET-OMat, screening and relaxations of candidate slabs, 6 runs: from 7 s (at most 128 atoms) to 12 min (at most 200 atoms, 8 faces) on 16 vCPUs, summing to 34 min.", "r²SCAN+rVV10 single point, 21 runs: from 8 s (44 atoms, 36 k-points) to 8.4 min (264 atoms, 25 k-points, cell with vacuum) on 16 vCPUs (Intel Xeon), summing to 42 min.", "r²SCAN+rVV10 relaxation in a fixed cell, 4 runs (cell with vacuum): from 67 s (132 atoms, 6 k-points, 11 steps) to 5.2 min (264 atoms, 4 k-points, 12 steps) on 16 vCPUs (Intel Xeon), summing to 11 min.", "r²SCAN+rVV10 single point with band energies, 3 runs: from 5 s (44 atoms, 18 k-points, bands at 1 k-point) to 3.8 min (264 atoms, 4 k-points, bands at 12 k-points, cell with vacuum) on 16 vCPUs (Intel Xeon), summing to 5.2 min.", "r²SCAN+rVV10 single point with band energies (44 atoms, 12 k-points, bands at 1 k-point): 9 s on 4 vCPUs (Intel Xeon).", "HSE06 single point with band energies (44 atoms, 12 k-points, bands at 3 k-points): 18 s on 16 vCPUs (Intel Xeon).", "HSE06 single point, 2 runs (2 k-points, cell with vacuum): 46 s (132 atoms) and 2.3 min (176 atoms) on 16 vCPUs (Intel Xeon).", "Together these used 25 vCPU-hours.", "These runs were for 6 cuts of its faces together."]}}